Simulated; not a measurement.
{"formula": "K4Mo2O6S2·3H2O", "space_group": "C2/c", "property": "lattice thermal conductivity", "of": {"temperature_K": 600}, "method": {"name": "the phonons' Boltzmann equation with three-phonon, four-phonon and isotope scattering, and wave-like tunnelling between branches, on forces from r²SCAN", "program": "The DFT code, phono3py 4.13 and FourPhonon 1.3, with our own scripts for the force constants", "known_error": "In our tests near 300 K, some in PBEsol, crystals that were too anharmonic for this method or had imaginary modes came out at 0.3 to 4 times the measured value."}, "notes": ["The crystal is taken as perfectly ordered, and any mixing of its elements on one kind of site, as in a solid solution, would usually lower the conductivity, and greatly if their masses differ widely.", "An element's sites are numbered in the order in which the structure lists them.", "Wavevectors q are in the reciprocal axes of the conventional cell.", "The remaining notes are on the crystal's structure and ground state.", "In a wide-gap oxide of Ti, V, Nb, Ta, Mo or W, the gap in r²SCAN is typically 0 to 15% below the measured edge of absorption, by our tests."], "caution": "Some of these results are doubtful; see the notes after them.", "values": {"conductivity_W_per_m_K": null}, "structure": {"cell": {"a": 9.867, "b": 8.356, "c": 18.492, "beta": 99.34}, "sites": [["K", "8f", 0.0677, 0.1944, 0.0611], ["K", "8f", 0.2067, 0.0134, 0.7861], ["Mo", "8f", 0.0757, 0.3842, 0.8794], ["O", "4e", 0, 0.2097, 0.25], ["O", "8f", 0.0201, 0.4425, 0.1493], ["O", "8f", 0.1627, 0.4097, 0.9693], ["O", "8f", 0.1949, 0.1148, 0.4286], ["O", "8f", 0.1993, 0.3431, 0.8241], ["H", "8f", 0.0042, 0.2844, 0.2096], ["H", "8f", 0.2378, 0.304, 0.5789], ["H", "8f", 0.2455, 0.0446, 0.4659], ["S", "8f", 0.0647, 0.1728, 0.6235]], "relaxed_in": "r²SCAN", "starting_structure": "a calculated one from the Materials Project"}, "ground_state": {"method": "r²SCAN", "program": "dft", "energy_above_hull_meV_per_atom": 0, "magnetic_order": "none"}, "notes_on_the_results": {"notes": ["The conductivity isn't settled, since at 600 K the calculated widths of its phonons are on average 40.3% of their frequencies, counting none as over 100%, and we trust this perturbation theory only up to 8%. Without four-phonon scattering, whose calculated rates are unsure once they are so high, the mean width would be 9.1%. The fitted force constants give no imaginary phonon.", "The solution itself came to 1.10 W/(m K), as a mean over directions. That and the figures below may be far off, and count as no values. In our tests, crystals that were too anharmonic mostly came out at 0.4 to 0.9 times their measured conductivities, but CuI at 4 times. The force constants were fitted to the forces in 70 randomly displaced supercells, with Born charges found by perturbation theory with r²SCAN.", "By direction, the solution came to 0.87 W/(m K) along a, 1.27 along b and 1.15 along c.", "The heat capacity is 2.09 MJ/(m³ K). In displacements as large as classical thermal motion's, the cubic forces are 26% of the harmonic ones. The strongest bonds set that figure, which says little of a loosely held atom. Over all the modes, most of which carry little heat, the phonons' widths are on average 40.3% of their frequencies, and would be 9.1% without four-phonon scattering. Four-phonon collisions make 52% of the scattering of those that carry the heat.", "Half of the heat is carried by phonons below 28 cm⁻¹, and nine tenths below 105, in a spectrum that reaches 3556 and whose widest gap runs from 1701 to 3439. Half is carried by free paths of over 1.8 nm, in modes that hold 0.49% of the heat capacity. Half is carried by phonons that are faster than 1.6 km/s, and half by those that live longer than 1.1 ps. These medians follow whichever modes still carry the heat, so more scattering can raise them.", "By frequency, in steps of 25 cm⁻¹ from zero, the shares of the heat are 42, 36, 9, 3, 2, 1, 1, 1, 0 and 0%, with 5% above 250. By branch, counted from the lowest at each wavevector, the first 6 carry 26, 23, 14, 7, 2 and 3%, and the other 132 together 25%.", "These are the 8 modes with the largest shares of the heat on this mesh of 90 wavevectors, each with its number of equivalent wavevectors, its frequency, speed and lifetime, and their joint share: branch 1 at q = (0, 0, 1/3), ×2, 11 cm⁻¹, 1.8 km/s, 9.6 ps, 6.4%; branch 2 at q = (0, 0, 1/3), ×2, 13 cm⁻¹, 2.0 km/s, 7.4 ps, 5.9%; branch 3 at q = (0, 1/5, 0), ×2, 31 cm⁻¹, 3.5 km/s, 1.4 ps, 4.8%; branch 2 at q = (0, 1/5, 0), ×2, 17 cm⁻¹, 2.1 km/s, 3.5 ps, 4.3%; branch 1 at q = (0, 1/5, 1/3), ×4, 17 cm⁻¹, 1.6 km/s, 3.0 ps, 3.7%; branch 3 at q = (0, 0, 1/3), ×2, 20 cm⁻¹, 2.9 km/s, 2.0 ps, 3.5%; branch 1 at q = (0, 1/5, 0), ×2, 13 cm⁻¹, 1.5 km/s, 4.5 ps, 2.9%; branch 1 at q = (1/3, 1/5, 0), ×4, 24 cm⁻¹, 1.8 km/s, 1.3 ps, 2.6%. The modes nearest Γ also stand for the longer waves that the mesh misses, so their shares, and those of the lowest frequencies, depend on the mesh. The four-phonon rates are sampled at random, so the lifetime and share of a mode that is scattered mostly that way can be far off.", "It would be 11% higher without four-phonon scattering, the same with one isotope of each element, and the same by relaxation times, which treat every collision as resisting the flow. Tunnelling between modes gives 93% of it, or 1.0 W/(m K), which is left out of the shares of the heat above. In grains of 100 nm, whose walls scatter every phonon, it is 1.10 W/(m K), or 100% as much. That includes 1.0 W/(m K) of tunnelling, which was calculated again with the walls' scattering added to the modes' widths. Of the heat in those grains, tunnelling aside, half is carried below 30 cm⁻¹ and nine tenths below 109, and the lowest three branches carry 62%. With tunnelling, the conductivity within such a grain is 0.87 W/(m K) along a, 1.27 along b and 1.14 along c. Tunnelling isn't calculated again for the mean values without four-phonon scattering and with one isotope of each element, but is held at 1.0 W/(m K).", "By the fitted force constants, the lowest optical mode at Γ is 31 cm⁻¹, moving the atoms mostly along a, with 34% of its kinetic energy on Mo, 25% on O, 24% on K (14% on K2) and 16% on S; and the lowest mode of the waves that double the cell, at q = (0, 0, 1/2), is 16 cm⁻¹, with 35% of its kinetic energy on Mo, 28% on K (14% on K1 and 14% on K2), 25% on O and 11% on S. Under 40 cm⁻¹ the fit can be off by tens of cm⁻¹, and can hide a weak instability. A mode can be low because its atoms are heavy, so these shares needn't show which atom is held most loosely.", "At 600 K its phonons are strongly damped. Heat then also shifts their frequencies, which is left out, and can change the value by a third or more. The widths and the four-phonon share may be too high, and the conductivity too low, since the crystal has stiff bonds, with phonons up to 3556 cm⁻¹, and where such bonds swing, as in a molecular ion, this method can overstate four-phonon scattering. Hydrogen's zero-point motion is large, and its effect on the force constants is left out. In our test, r²SCAN gave LiH 1.5 times its measured conductivity, and NaH 3 times a pressed pellet's.", "A separate calculation of its harmonic spectrum, by frozen waves, found no imaginary mode at its own wavevectors."]}, "run_times": {"this_property": ["Drawing of randomly displaced supercells: 6 s on 4 vCPUs (AMD EPYC).", "r²SCAN single point, 74 runs: from 10 s (230 atoms, 1 k-point) to 76 s (230 atoms, 3 k-points) on 16 vCPUs, summing to 36 min.", "r²SCAN DFPT permittivity and Born charges with their ground state (46 atoms, 15 k-points, further k-points of its own for the field's response): 53 s on 16 vCPUs (Intel Xeon).", "phono3py and FourPhonon, phonon Boltzmann transport with three-phonon scattering and randomly sampled four-phonon processes, after a fit of force constants to given forces (46 atoms, 90 three-phonon q-points): 26 min on 16 vCPUs (AMD EPYC).", "Together these used 17 vCPU-hours."]}}